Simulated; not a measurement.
{"formula": "La6Ag2Al", "space_group": "Immm", "property": "orbital make-up of the electronic states", "method": {"name": "r²SCAN, with Löwdin's projections of the states", "program": "our DFT code", "known_error": "In our tests on 61 crystals, our DFT code and VASP agreed within 0.05 eV on a centre and 1 point on a share nine times in ten, but another choice of orbitals often changes a share by 10 to 60% of itself, and typically moves a centre by 0.1 eV, or by 0.3 for an early metal's d and 0.7 for a metal's p."}, "notes": ["Our DFT code projects the states on free atoms' orbitals, made orthogonal by Löwdin's method, and our own script averages over energy, so counts and shares are approximate.", "A shell's centre is the mean energy of the middle 80% of its filled states, over all its element's atoms, and its marks are the means around their 10% and 90% points. Its count includes its share of the bonds, so a formally empty shell has one too.", "Energies are from the Fermi level, and states are counted down to −12 eV, or −17 for La 5d and Al 3p. A shell may have gaps between its marks, so its centre is a mean and needn't be a level. Weight in a distant band can pull a mark far out, and the centre too.", "Densities of states are of both spins, and are converged to about 5%, except beside narrow peaks and in dips. Those at the Fermi level are averaged over about 0.1 eV, so beside a steep edge they take in its tail.", "The rest of the states lies in shells that aren't named, such as most elements' outer s, or in no orbital, as between the atoms. Most metals' empty p shells aren't projected on, so their neighbours' counts and shares take in part of that weight.", "The d shell of La is wide enough to take in part of the neighbours' states, so its weight in the filled states and at the Fermi level can be too high.", "The f shell of La is empty in the free atom, so its count is mixed in from other states, and its weight in the filled states and at the Fermi level depends much on the projection."], "caution": "The crystal's structure or ground state is in some doubt; see the notes after the results.", "values": {"filled_shells": {"La 5d": {"electrons_per_atom": 2.2, "centre_eV": -1.2, "lower_mark_eV": -3.7, "upper_mark_eV": -0.2}, "La 4f": {"electrons_per_atom": 0.1, "centre_eV": -0.94, "lower_mark_eV": -4.0, "upper_mark_eV": -0.1}, "Ag 4d": {"electrons_per_atom": 9.7, "centre_eV": -5.27, "lower_mark_eV": -5.7, "upper_mark_eV": -4.8}, "Al 3p": {"electrons_per_atom": 2.1, "centre_eV": -1.39, "lower_mark_eV": -2.2, "upper_mark_eV": -0.5}}, "states_at_the_fermi_level_per_eV_per_atom": 1.22, "mean_states_per_eV_per_atom_in_ranges_from_the_fermi_level": {"−1.5 to 0 eV": 0.94, "−0.3 to 0 eV": 1.06, "0 to 0.3 eV": 1.31, "0 to 1.5 eV": 1.61}, "shares_at_the_fermi_level_percent": {"La 5d": 73, "La 4f": 7, "Al 3p": 4, "Ag 4d": 1, "the rest": 14}, "states_at_the_fermi_level_per_eV_per_atom_of_its_element": {"La 5d": 1.34, "La 4f": 0.13, "Ag 4d": 0.068, "Al 3p": 0.46}}, "structure": {"cell": {"a": 10.293, "b": 10.576, "c": 10.444}, "sites": [["La", "8l", 0, 0.3041, 0.2475], ["La", "8m", 0.2287, 0, 0.1728], ["La", "8n", 0.2678, 0.3227, 0], ["Ag", "4g", 0, 0.1374, 0], ["Ag", "4i", 0, 0, 0.3673], ["Al", "2b", 0, 0.5, 0.5], ["Al", "2d", 0.5, 0, 0.5]], "relaxed_in": "r²SCAN", "starting_structure": "a calculated one from the Alexandria database"}, "ground_state": {"method": "r²SCAN", "program": "our DFT code", "energy_above_hull_meV_per_atom": 54, "magnetic_order": "ferromagnetic", "kind_of_order_is_decided_in_this_method": false}, "notes_on_the_results": {"notes": ["Within 1.5 eV of the Fermi level the density of states, per eV and atom and averaged over about 0.1 eV, is highest (2.75) at the upper end of that range. Within 1.5 eV of the Fermi level it is lowest (0.81) at −0.95 eV.", "The remaining notes are on the crystal's structure and ground state.", "The magnetic order is undecided, since the lowest states are too close to rank with confidence. DFT often gives a metal weak moments that the real one lacks, so this one's may not be real."]}, "run_times": {"this_property": ["Our DFT code, r²SCAN single point with density of states, 2 runs (18 atoms, 9×9×9 k-mesh for the density of states, spin-polarised): 5.2 min (5×5×5 k-mesh) and 11 min (8×8×8 k-mesh) on 16 vCPUs (Intel Xeon)."]}}